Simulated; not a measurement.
{"step": "Hf(NH2)CpCl* + H* → Hf(NH2)(Cp)* + HCl*", "abbreviations": {"Cp": "cyclopentadienyl, C5H5"}, "face": "HfN(100)", "about": "Part of a network of reactions for the thermal atomic layer deposition of HfN on itself. The slab was cut from the crystal at rev-vdW-DF2's lattice (a = 4.529 Å), and is 6.9 Å thick, with its lowest 50% of atoms held and Hf and N outermost. In rev-vdW-DF2 it had the lowest surface energy of 6 endings with the film's own formula, of 6 low-index faces that aren't polar, each in its smallest cell. In rev-vdW-DF2's tests of this slab with Cl, CO and an adatom, a finer k-mesh than the energies' moved an energy of adsorption by up to 0.02 eV (1.1%), a wider cell (where the site was the same) by 0.01 eV (0.6%), and more held layers by 0.07 eV (3.0%), where the percentages are of those energies' mean size. Its low work function can bring the program's warning of density in the vacuum, but 7.5 Å more vacuum moved the energies of NH₃, NH₂ and Br by at most 0.001 eV (0.1% of their binding). Vibrations are taken on a rigid slab, so by the reduced mass the stretch of a bond to one of its N, other than H's, can be a quarter or more too low.", "method": "Plane-wave PAW DFT in our DFT code. rev-vdW-DF2 made the structures and vibrations, from starts that learned potentials proposed, and r²SCAN+rVV10, optB88-vdW and RPBE are single points on those structures. optB88-vdW is close kin to rev-vdW-DF2, so their agreement shows little, and RPBE has no dispersion, so it binds large fragments too weakly. A star marks what is adsorbed. Each fragment is alone in its cell on a clean face, where a film that grows is crowded and rough. Energies are electronic, with no zero-point energy unless they say so. The slab is Hf40N40, with its lowest 40 atoms held, in a cell of 1.03 nm² by 25 Å, with a dipole correction. Its k-mesh is 2×2 shifted for structures and 3×3 for energies, which are extrapolated from a Gaussian smearing of 0.2 eV. Each energy had a search for lower electronic states. rev-vdW-DF2's also tested for a magnet, and the other methods have spin only where it found one. Wavenumbers are with the slab held still, so by the reduced mass the stretch of a bond to one of its atoms is too low, by up to about half where that atom is much the lighter. Reactants and products are each at their lowest found, and apart, from runs that aren't among those timed here. Atoms count as bonded within 1.22 times the sum of their covalent radii plus 0.1 Å, and hollows of different stacking aren't told apart.", "search": "The learned potential PET-MAD began 18 scans and 40 guesses with the bonds half made, and refined the lowest, which it also tried at 24 other places. Another learned potential climbed from 32 copies of the lowest tops. DFT tried 2 of the lowest paths, and a lower one may exist. Moves between sites and conformers are taken to be faster than the step. One calculator jumped between all these structures, which is the likely cause of any warning on its trajectory's energy.", "known_errors": ["Against 15 barriers of small molecules on Ru, Rh, Ir and NiAl, derived from measurements (three are those of functionals that match molecular beams, one of them RPBE), the mean absolute error was 0.41 eV (46% of the mean size) in rev-vdW-DF2, 0.50 (55%) in r²SCAN+rVV10, 0.35 (39%) in optB88-vdW and 0.16 (18%) in RPBE. On average rev-vdW-DF2 put the 7 from the gas 0.56 eV (77%) too low, the 5 splittings on the surface 0.29 eV (31%) too low and the 3 recombinations 0.28 eV (22%) too high. In rev-vdW-DF2, 29 differences between them of over 0.2 eV (0.87 on average) were 58% off, and 86% had the right sign. So rev-vdW-DF2 missed our pass mark (0.2 eV and 25%, with differences under 50% off and 85% right in sign). RPBE met it. Trends between faces are barely tested. No measured case had a halogen, a precursor or a large ligand, or was on Mo or a silicide.", "In all 26 whole reactions that were checked against tabulated enthalpies (of metal halides, carbonyls and RuO₄), all four methods put the way from the gaseous precursor to the film too far uphill, by a mean 1.6 to 1.9 eV a molecule (47% to 57% of the mean size). Their spread doesn't show this error, and how it's shared among the steps is unknown.", "A random 162 steps were searched again on PET-MAD alone, about three times as hard and from another seed. In rev-vdW-DF2 its top was over 0.1 eV lower (about 14% of a typical barrier) in 24, and that much higher in 11. Only 10 of the lower ones were converged saddles that lead to the products, and those were at most 0.5 eV lower.", "As a test of the program alone, VASP made r²SCAN+rVV10 single points on the same structures for 1099 steps of smaller fragments without spin. Its barriers differed from our DFT code's by a mean 0.004 eV (0.6% of their mean size), and by at most 0.03."], "outcome": "On the lowest proposed path DFT couldn't converge this step's saddle, so the barrier is only an estimate, which may be too high or too low. The top is no stationary point: DFT relaxed it with its reacting coordinates held where PET-MAD's path was highest, and with springs on any other bond within the adsorbate that was about to part. ", "in_rev-vdW-DF2": {"apart": {"Hf(NH2)CpCl*": "Hf to 4 Hf and 1 N; Cl to 1 Hf; N to 1 Hf", "H*": "H to 1 Hf", "Hf(NH2)(Cp)*": "Hf to 4 Hf and 1 N; C to 1 Hf; N to 1 Hf"}, "at_the_top": {"bonds_to_the_slab_Å": {"Hf1–N(s)": [2.11], "Hf1–Hf(s)": [3.11, 3.14, 3.14, 3.19], "C10–Hf(s)": [2.77], "Cl12–Hf(s)": [3.08], "N13–Hf(s)": [2.29]}, "own_bonds_Å": {"Hf1–C2": 2.5, "Hf1–C4": 2.55, "C2–C4": 1.42, "Hf1–C6": 2.55, "C4–C6": 1.42, "Hf1–C8": 2.49, "C6–C8": 1.42, "Hf1–C10": 2.46, "C2–C10": 1.44, "C8–C10": 1.44, "Hf1–N13": 2.18, "Cl12–H16": 1.32}, "bader_charge_e": -0.28, "bader_charges_e": {"Hf1": 1.32, "C2": -0.16, "C4": -0.15, "C6": -0.14, "C8": -0.16, "C10": -0.3, "Cl12": -0.38, "N13": -1.34}, "work_function_eV": {"clean": 2.87, "with_it": 2.91}, "d_band_centre_of_the_bonded_atoms_when_clean_eV": 1.44, "largest_move_of_a_slab_atom_Å": 0.15, "wavenumbers_cm-1": "286i 225i 12i 58 62 78 88 100 106 138 142 148 247 257 297 337 440 465 588 589 604 631 738 759 779 810 822 859 875 967 986 1033 1049 1096 1226 1325 1349 1403 1406 1459 2342 2959 3120 3132 3144 3148 3322 3404", "structure_Å": "Hf1 0.00 0.00 2.08; C2 -2.17 -0.26 3.29; H3 -2.86 -1.06 3.02; C4 -1.19 -0.29 4.31; H5 -0.96 -1.16 4.93; C6 -0.56 0.97 4.37; H7 0.26 1.25 5.04; C8 -1.12 1.81 3.37; H9 -0.87 2.85 3.19; C10 -2.14 1.05 2.70; H11 -2.94 1.49 2.09; Cl12 2.16 2.68 2.83; N13 1.96 -0.94 2.27; H14 2.68 -0.39 2.74; H15 1.96 -1.88 2.70; H16 2.92 3.74 3.00; Hf(s) -2.02 1.08 -0.07; Hf(s) -1.00 -2.04 -0.04; Hf(s) 1.11 2.13 -0.02; Hf(s) 2.12 -0.99 -0.01; N(s) 0.07 0.03 -0.03"}}, "notes": ["HCl* has no energy, as it relaxed to Cl* + H*."], "doubts": ["Some of these results are doubtful; see the notes after them."], "notes_on_the_results": {"doubts": ["No minimum was found for HCl on this face, so the barrier leaves out the products. With HCl as a gas they lie 2.98 eV above the reactants in rev-vdW-DF2, and 0.21 eV above this top, so freeing it takes at least that much more."]}, "run_times": ["a search for a fragment's poses with the learned potential PET-MAD (95 atoms): 934 s on 16 vCPUs (Intel Xeon).", "a search for a step's saddles with the learned potential PET-MAD (96 atoms): 1,761 s on 16 vCPUs (AMD EPYC).", "rev-vdW-DF2 search for a saddle and its ends in our DFT code, with the learned potential PET-MAD choosing the steps, 2 runs (96 atoms): 1,635 to 5,761 s each on 16 vCPUs (Intel Xeon).", "rev-vdW-DF2 relaxation of a slab in our DFT code (80 atoms): 41 s on 16 vCPUs (AMD EPYC).", "rev-vdW-DF2 single point on a slab in our DFT code, with a search for lower electronic states, 3 runs (80 to 96 atoms): 50 to 641 s each on 16 vCPUs (AMD EPYC, Intel Xeon).", "r²SCAN+rVV10 single point on a slab in our DFT code, with a search for lower electronic states, 2 runs (80 to 96 atoms): 185 to 718 s each on 16 vCPUs (AMD EPYC, Intel Xeon).", "optB88-vdW single point on a slab in our DFT code, with a search for lower electronic states, 2 runs (80 to 96 atoms): 68 to 220 s each on 16 vCPUs (AMD EPYC, Intel Xeon).", "RPBE single point on a slab in our DFT code, with a search for lower electronic states, 2 runs (80 to 96 atoms): 60 to 87 s each on 16 vCPUs (AMD EPYC).", "searches for saddles and their ends with a learned potential, and not DFT (96 atoms): 55 s on one shared H100.", "rev-vdW-DF2 force constants of an adsorbate by finite differences in our DFT code, 3 runs (96 atoms): 865 to 1,490 s each on 16 vCPUs (AMD EPYC, Intel Xeon)."]}